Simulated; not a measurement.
{"formula": "C13H4BF10NO2S", "space_group": "P-1", "property": "orbital make-up of the electronic states", "method": {"name": "r²SCAN+rVV10, with Löwdin's projections of the states", "program": "our DFT code", "known_error": "In our tests on 61 crystals, our DFT code and VASP agreed within 0.05 eV on a centre and 1 point on a share nine times in ten, but another choice of orbitals often changes a share by 10 to 60% of itself, and typically moves a centre by 0.1 eV, or by 0.3 for an early metal's d and 0.7 for a metal's p."}, "notes": ["Our DFT code projects the states on free atoms' orbitals, made orthogonal by Löwdin's method, and our own script averages over energy, so counts and shares are approximate.", "A shell's centre is the mean energy of the middle 80% of its filled states, over all its element's atoms, and its marks are the means around their 10% and 90% points. Its count includes its share of the bonds, so a formally empty shell has one too.", "Energies are from the valence-band top, and states are counted down to −12 eV. A shell may have gaps between its marks, so its centre is a mean and needn't be a level. Weight in a distant band can pull a mark far out, and the centre too.", "The shares of the highest filled and the lowest empty state are means over any states that are degenerate with them. Those within 0.3 eV can differ, since a flatter band nearby can outweigh that state.", "The rest of the states lies in shells that aren't named, such as most elements' outer s, or in no orbital, as between the atoms.", "The remaining notes are on the crystal's structure and ground state.", "In a crystal of molecules, the gap in r²SCAN+rVV10 was typically 35 to 45% narrower than by G₀W₀ in our tests."], "caution": "Some of these results are doubtful; see the notes after them.", "values": {"filled_shells": {"C 2p": {"electrons_per_atom": 2.5, "centre_eV": -5.38, "lower_mark_eV": -10.0, "upper_mark_eV": -0.3}, "H 1s": {"electrons_per_atom": 0.6, "centre_eV": -5.7, "lower_mark_eV": -9.3, "upper_mark_eV": -3.2}, "B 2p": {"electrons_per_atom": 1.6, "centre_eV": -4.61, "lower_mark_eV": -9.3, "upper_mark_eV": -2.1}, "O 2p": {"electrons_per_atom": 4.8, "centre_eV": -3.19, "lower_mark_eV": -6.8, "upper_mark_eV": -1.7}, "N 2p": {"electrons_per_atom": 4.2, "centre_eV": -5.26, "lower_mark_eV": -9.8, "upper_mark_eV": -1.9}, "S 3p": {"electrons_per_atom": 1.5, "centre_eV": -6.85, "lower_mark_eV": -9.3, "upper_mark_eV": -4.6}, "F 2p": {"electrons_per_atom": 5.2, "centre_eV": -5.91, "lower_mark_eV": -9.2, "upper_mark_eV": -3.1}}, "shares_within_0.3_eV_of_the_valence_band_top_percent": {"C 2p": 72, "F 2p": 26, "the rest": 1}, "shares_within_0.3_eV_of_the_conduction_band_bottom_percent": {"C 2p": 45, "B 2p": 36, "N 2p": 6, "F 2p": 4, "S 3p": 2, "O 2p": 1, "the rest": 7}, "shares_of_the_highest_filled_state_percent": {"C 2p": 70, "F 2p": 28, "the rest": 2}, "shares_of_the_lowest_empty_state_percent": {"C 2p": 45, "B 2p": 35, "N 2p": 6, "F 2p": 5, "S 3p": 2, "O 2p": 1, "the rest": 7}}, "structure": {"cell": {"a": 5.759, "b": 9.452, "c": 13.623, "alpha": 72.49, "beta": 82.92, "gamma": 87}, "sites": [["C", "2i", -0.0061, 0.3567, 0.4356], ["C", "2i", 0.0248, 0.5329, 0.7752], ["C", "2i", 0.1552, 0.5143, 0.2667], ["C", "2i", 0.1588, 0.4555, 0.3732], ["C", "2i", 0.1569, 0.0045, 0.258], ["C", "2i", 0.1723, 0.8879, 0.2156], ["C", "2i", 0.1836, 0.686, 0.6091], ["C", "2i", 0.1935, 0.6306, 0.7149], ["C", "2i", 0.3027, 0.8374, 0.9389], ["C", "2i", 0.3234, 0.0154, 0.3205], ["C", "2i", 0.349, 0.7807, 0.2322], ["C", "2i", 0.516, 0.7973, 0.293], ["C", "2i", 0.507, 0.9128, 0.3368], ["H", "2i", 0.2077, 0.8957, 0.9895], ["H", "2i", 0.1937, 0.7553, 0.9261], ["H", "2i", 0.3688, 0.9166, 0.8657], ["H", "2i", 0.3937, 0.5235, 0.0863], ["B", "2i", 0.3245, 0.6386, 0.1967], ["O", "2i", 0.3208, 0.1541, 0.9726], ["O", "2i", 0.3354, 0.3387, 0.068], ["N", "2i", 0.424, 0.6201, 0.1018], ["S", "2i", 0.4533, 0.2548, 1.0032], ["F", "2i", -0.0048, 0.1221, 0.8421], ["F", "2i", 0.0181, 0.8964, 0.7588], ["F", "2i", 0.0043, 0.3001, 0.537], ["F", "2i", 0.0464, 0.4797, 0.8765], ["F", "2i", 0.3043, 0.1225, 0.3655], ["F", "2i", 0.3416, 0.7817, 0.5506], ["F", "2i", 0.3303, 0.4925, 0.4186], ["F", "2i", 0.31, 0.3029, 0.6864], ["F", "2i", 0.3326, 0.0759, 0.6037], ["F", "2i", 0.363, 0.6734, 0.7578]], "relaxed_in": "r²SCAN+rVV10", "starting_structure": "a measured one from the Crystallography Open Database"}, "ground_state": {"method": "r²SCAN+rVV10", "program": "our DFT code", "energy_above_hull_meV_per_atom": 449, "magnetic_order": "none"}, "notes_on_the_results": {"notes": ["What a shell has below the lowest energy that is counted, as in the 2s bands of N, O and F, is left out, so its count can be short. That limit may run through a band here, so the marks and centres of C 2p may depend on it.", "The remaining notes are on the crystal's structure and ground state.", "Its volume ends 7% smaller than in the measured structure from which it began. The calculation leaves out thermal and zero-point expansion."]}, "run_times": {"this_property": ["Our DFT code, r²SCAN+rVV10 single point with density of states (64 atoms, 45 k-points, 300-point k-mesh for the density of states): 2.4 min on 16 vCPUs (AMD EPYC)."]}}